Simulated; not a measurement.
{"formula": "NbV4Sn", "space_group": "F-43m", "property": "magnetic moments under pressure", "method": {"name": "r²SCAN, from cells of slightly less and more volume with the shape and atoms relaxed, at 0 K", "program": "dft", "known_error": "In our tests of r²SCAN on three strongly magnetic metals, the net moment's fall with pressure was within 12% of the measured one in two of them, but three times too small in YFe₂, and in 29 crystals whose d ln m/d ln V was 1 or more, another meta-GGA found no magnetic order in half, and typically differed by a factor of two in the rest."}, "notes": ["The values leave out spin–orbit coupling."], "caution": "The crystal's structure or ground state is in some doubt; see the notes after the results.", "structure": {"cell": {"a": 7.156}, "sites": [["Nb", "4a", 0, 0, 0], ["V", "16e", 0.6274, 0.6274, 0.6274], ["Sn", "4c", 0.25, 0.25, 0.25]], "relaxed_in": "r²SCAN", "starting_structure": "a calculated one from the Alexandria database"}, "values": {"log_moment_slope_with_log_volume": 0.78, "hydrostatic_bulk_modulus_GPa": 171}, "ground_state": {"method": "r²SCAN", "program": "dft", "energy_above_hull_meV_per_atom": 103, "magnetic_order": "ferromagnetic", "kind_of_order_is_decided_in_this_method": false}, "notes_on_the_results": {"notes": ["With 2% less and more volume (steps of 0.02 in ln V), and the shape and atoms relaxed, in the same magnetic order, the pressure changes by +3.56 and −3.28 GPa, which is a bulk modulus of 171 GPa.", "The integral of the spin density's size, which is 0.19 μB per atom, changes by −1.20% when squeezed and by +1.93% when stretched, so d ln m/d ln V is 0.78. The net moment changes by −0.012 and +0.021 μB per formula unit.", "The remaining notes are on the crystal's structure and ground state.", "The magnetic order is undecided, since the lowest states are too close to rank with confidence. DFT often gives a metal weak moments that the real one lacks, so this one's may not be real."]}, "run_times": {"this_property": ["r²SCAN relaxation in a fixed cell, 3 runs (6 atoms, 1,024 k-points, spin-polarised, 3 steps): 10 to 22 s each on 16 vCPUs (Intel Xeon), summing to 49 s."]}}